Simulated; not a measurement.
{"formula": "Au5Sb", "space_group": "P-62m", "property": "orbital make-up of the electronic states", "method": {"name": "r²SCAN, with Löwdin's projections of the states", "program": "our DFT code", "known_error": "In our tests on 61 crystals, our DFT code and VASP agreed within 0.05 eV on a centre and 1 point on a share nine times in ten, but another choice of orbitals often changes a share by 10 to 60% of itself, and typically moves a centre by 0.1 eV, or by 0.3 for an early metal's d and 0.7 for a metal's p."}, "notes": ["Our DFT code projects the states on free atoms' orbitals, made orthogonal by Löwdin's method, and our own script averages over energy, so counts and shares are approximate.", "A shell's centre is the mean energy of the middle 80% of its filled states, over all its element's atoms, and its marks are the means around their 10% and 90% points. Its count includes its share of the bonds, so a formally empty shell has one too.", "Energies are from the Fermi level, and states are counted down to −12 eV, or −17 for Sb 5s and Sb 5p. A shell may have gaps between its marks, so its centre is a mean and needn't be a level. Weight in a distant band can pull a mark far out, and the centre too.", "Densities of states are of both spins, and are converged to about 5%, except beside narrow peaks and in dips. Those at the Fermi level are averaged over about 0.1 eV, so beside a steep edge they take in its tail.", "These states are calculated without spin–orbit coupling, which would split Au 5d and Sb 5p."], "caution": "Some of these results are doubtful; see the notes after them.", "values": {"filled_shells": {"Au 5d": {"electrons_per_atom": 9.7, "centre_eV": -4.36, "lower_mark_eV": -6.2, "upper_mark_eV": -2.5}, "Sb 5s": {"electrons_per_atom": 1.9, "centre_eV": -9.32, "lower_mark_eV": -11.4, "upper_mark_eV": -2.0}, "Sb 5p": {"electrons_per_atom": 3.4, "centre_eV": -4.3, "lower_mark_eV": -7.4, "upper_mark_eV": -0.6}}, "states_at_the_fermi_level_per_eV_per_atom": 0.27, "mean_states_per_eV_per_atom_in_ranges_from_the_fermi_level": {"−1.5 to 0 eV": 0.35, "−0.3 to 0 eV": 0.33, "0 to 0.3 eV": 0.25, "0 to 1.5 eV": 0.28}, "shares_at_the_fermi_level_percent": {"Sb 5p": 31, "Au 5d": 25, "Sb 5s": 2, "the rest": 42}, "states_at_the_fermi_level_per_eV_per_atom_of_its_element": {"Au 5d": 0.081, "Sb 5s": 0.034, "Sb 5p": 0.51}}, "structure": {"cell": {"a": 5.267, "c": 4.686}, "sites": [["Au", "2c", "1/3", "2/3", 0], ["Au", "3g", 0.3455, 0, 0.5], ["Sb", "1a", 0, 0, 0]], "relaxed_in": "r²SCAN", "starting_structure": "a calculated one from the Alexandria database"}, "ground_state": {"method": "r²SCAN", "program": "our DFT code", "energy_above_hull_meV_per_atom": 83, "magnetic_order": "none"}, "notes_on_the_results": {"notes": ["Within 1.5 eV of the Fermi level the density of states, per eV and atom and averaged over about 0.1 eV, is highest (0.43) at −0.50 eV. Within 1.5 eV of the Fermi level it is lowest (0.22) at +0.30 eV.", "The rest of the states lies in shells that aren't named, such as most elements' outer s, or in no orbital, as between the atoms. At the Fermi level it is so large that the named shells are a poor description. Most metals' empty p shells aren't projected on, so their neighbours' counts and shares take in part of that weight."]}, "run_times": {"this_property": ["Our DFT code, r²SCAN single point with density of states (6 atoms, 8×8×8 k-mesh, 3,150-point k-mesh for the density of states): 80 s on 4 vCPUs (Intel Xeon)."]}}